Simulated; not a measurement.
{"formula": "VRhAs", "space_group": "Pnma", "property": "magnetic ground state among collinear orders", "method": {"name": "r²SCAN", "program": "dft", "known_error": "On insulators without a U in our tests, it told rightly whether a magnet has a net moment or is an antiferromagnet in 124 of 135, missed measured ordered moments by 0.4 μB on average, and gave an order to 9 of 22 that really have none."}, "notes": ["The moments are spins alone, and a site's is that within a sphere whose radius is about 0.4 of its atom's shortest bond."], "caution": "Some of these results are doubtful; see the notes after them.", "structure": {"cell": {"a": 6.254, "b": 3.879, "c": 7.267}, "sites": [["V", "4c", 0.0299, 0.25, 0.1787], ["Rh", "4c", 0.1461, 0.25, 0.5633], ["As", "4c", 0.2538, 0.25, 0.8781]], "relaxed_in": "r²SCAN", "starting_structure": "a calculated one from the Materials Project"}, "values": {"magnetic_order": "antiferromagnetic", "kind_of_order_is_decided_in_this_method": true, "net_moment_μB_per_formula_unit": 0.0, "site_moments_μB": {"V": [1.98, -1.98]}, "list_of_orders": [{"order": "the ground state's order (spins opposed in all of the V–V pairs at 3.21 Å and all at 3.33 Å)", "energy_meV_per_magnetic_atom": -156}, {"order": "spins opposed in half of the V–V pairs at 3.21 Å and all at 3.33 Å", "energy_meV_per_magnetic_atom": -98}, {"order": "spins opposed in half of the V–V pairs at 3.21 Å and half at 3.33 Å", "energy_meV_per_magnetic_atom": -86}, {"order": "spins opposed in all of the V–V pairs at 3.21 Å and none at 3.33 Å", "energy_meV_per_magnetic_atom": -82}, {"order": "parallel spins (1.6 μB on V)", "energy_meV_per_magnetic_atom": 0}]}, "ground_state": {"method": "r²SCAN", "program": "dft", "energy_above_hull_meV_per_atom": 0}, "notes_on_the_results": {"notes": ["By their coarse meshes of k-points, the list's energies can be several meV off.", "Spins are opposed in all of the V–V pairs at 3.26 Å and in all at 3.29 Å. The spins form alternating (101) layers, 1.7 to 3.0 Å apart.", "This is the lowest state found from 14 collinear starts. The list's distances and energies, per V, are from rougher runs with fewer k-points, on the structure relaxed from parallel spins. With the two compared states relaxed and with the full k-points, this state lies 179 meV per V below parallel spins. The list leaves out further states, from −78 up.", "Calculated moments can open a gap as narrow as this crystal's in one that is really a metal, as r²SCAN's do in TaSe₂, though a real gap may also be wider."]}}